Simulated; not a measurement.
{"material": "amorphous Si₅₇Al₂₄Zr₁₀B₉ oxynitride with 16% N", "nominal_atomic_percent": {"Al": 8.89, "B": 3.33, "N": 10.07, "O": 52.88, "Si": 21.12, "Zr": 3.7}, "how_its_cells_were_made": "The learned potential PET-MAD-S 1.6 cooled 6 melts of about 99 atoms (starting temperature 3800 to 4400 K) at 100 to 120 K/ps, with its pressure corrected to DFT's, to 45% of their starting temperature, and then to 300 K in a few ps. VASP, in r²SCAN+rVV10 without spin, then relaxed each glass's atoms and volume at 0 K. Springs kept the hot anions from pairing. So fast a quench leaves more disorder than a real glass has, and the composition may really crystallise or unmix.", "caution": "Some of these results are doubtful; see the notes after them.", "cell": "Number 3 of 6. One cell's values scatter about the glass's.", "atoms_in_the_cell": {"Al": 8, "B": 4, "N": 10, "O": 51, "Si": 21, "Zr": 3}, "structure": {"method": "A learned potential's quench, last relaxed in r²SCAN+rVV10 by our DFT code.", "cubic_cell_side_angstrom": 11.075, "positions_angstrom": {"Al": [[0.78, 3.44, 6.47], [9.32, 0.77, 2.1], [5.88, 1.08, 2.21], [1.42, 7.04, 2.18], [1.46, 8.89, 6.57], [5.22, 3.55, 4.37], [3.24, 1.48, 0.61], [10.56, 10.08, 4.83]], "B": [[8.3, 9.44, 1.22], [8.02, 5.13, 7.94], [5.91, 9.26, 1.52], [0.6, 0.95, 1.58]], "N": [[2.21, 6.33, 3.7], [9.74, 0.0, 6.22], [0.59, 9.23, 10.72], [1.24, 10.08, 5.2], [9.49, 8.63, 1.48], [1.35, 9.13, 8.34], [0.99, 7.11, 6.3], [8.84, 4.83, 8.87], [3.61, 10.83, 10.97], [5.88, 1.77, 4.13]], "O": [[0.77, 0.64, 9.35], [7.77, 1.74, 2.45], [9.86, 10.13, 8.8], [5.81, 10.47, 2.15], [3.69, 7.54, 8.41], [5.73, 0.81, 9.49], [5.82, 1.07, 6.82], [9.9, 0.48, 3.81], [9.19, 6.56, 10.89], [9.43, 7.08, 6.78], [7.04, 4.08, 3.74], [5.18, 3.78, 6.03], [4.74, 5.03, 8.34], [10.69, 1.97, 1.55], [4.6, 9.88, 8.48], [3.38, 6.02, 6.34], [5.64, 8.19, 6.78], [1.79, 4.42, 5.17], [8.15, 6.21, 2.17], [9.4, 3.99, 2.77], [7.53, 8.0, 5.13], [1.9, 0.96, 1.71], [7.76, 9.61, 7.27], [10.89, 10.88, 1.61], [3.3, 9.74, 3.34], [10.84, 6.27, 1.85], [10.86, 4.58, 10.68], [10.88, 6.61, 8.88], [9.98, 8.47, 4.55], [2.35, 2.42, 10.48], [3.29, 9.04, 6.18], [6.43, 3.05, 8.31], [7.13, 8.75, 1.12], [1.51, 2.76, 7.85], [4.81, 8.49, 1.27], [2.32, 7.36, 0.63], [10.88, 4.8, 6.9], [3.92, 4.11, 3.49], [8.08, 0.95, 8.21], [7.05, 5.24, 7.08], [2.19, 5.7, 8.88], [3.81, 0.38, 5.22], [3.28, 0.98, 8.53], [1.03, 8.75, 2.27], [6.21, 10.25, 5.15], [4.68, 1.98, 1.43], [8.37, 10.78, 1.13], [8.46, 2.27, 5.11], [1.58, 4.04, 2.36], [11.05, 2.35, 5.4], [8.95, 5.89, 4.59]], "Si": [[8.38, 5.1, 3.33], [6.81, 9.06, 6.09], [4.26, 0.06, 9.45], [5.41, 0.59, 5.36], [2.03, 6.16, 5.41], [0.36, 10.14, 9.28], [4.3, 8.72, 7.46], [2.86, 10.17, 4.81], [9.02, 7.4, 5.23], [8.9, 10.73, 7.64], [9.92, 5.59, 9.82], [10.83, 6.35, 7.2], [2.44, 4.63, 3.58], [1.95, 1.77, 9.05], [5.78, 4.22, 7.42], [7.46, 2.42, 3.89], [3.47, 5.94, 7.97], [9.37, 6.95, 1.36], [11.03, 9.3, 1.17], [6.53, 1.44, 8.23], [9.82, 1.37, 5.26]], "Zr": [[10.94, 4.03, 1.47], [3.11, 9.43, 1.34], [1.69, 7.57, 9.68]]}}, "density": {"method": "The volume that VASP's r²SCAN+rVV10 gave after the learned potential's quench.", "known_error": "It was 4% from the measured density (root mean square) in 45 oxide glasses and dense films.", "g_per_cm3": 2.54}, "thermal_conductivity": {"method": "Calculated by the harmonic theory of Allen and Feldman, in r²SCAN+rVV10 without spin, by our plane-wave PAW DFT code. That relaxed the cell's atoms again at its volume, to 0.003 eV/Å, and found its force constants by perturbation theory, at 500 eV and Γ. They were interpolated to 4×4×4 wavevectors, with the long-ranged forces of the Born charges. A mode's diffusivity sums its couplings to the others by the heat flux, and we gave that sum's delta function a Gaussian's standard deviation of 1.6 meV, which is four spacings of the lower half of the modes. The modes have Bose–Einstein statistics, and the structure is frozen at every temperature. Anharmonicity, the long free paths of sound waves, any electrons' heat and a film's interfaces are left out.", "known_error": "It usually reads low, and it failed its check on films. For about 55 bulk oxide glasses at room temperature, it gave a median 0.8 of the measured value, and 0.65 to 1.1 for eight in ten. About a quarter of those were measured as diffusivities, which we multiplied by our own heat capacities. For 19 oxide and nitride films the median was 0.8 too, but that range was 0.5 to 1.6, and it predicted the changes between one laboratory's films no better than assuming none. In–Zn and In–Ga–Zn oxides read 0.45 to 0.75, and no oxide of Hf or Zr could be checked. Other temperatures are nearly unchecked, and the cold values can be much lower still, as Si₃N₄'s was at 100 K.", "at_300_k_w_per_m_k": 0.795, "along_x_y_and_z_at_300_k_w_per_m_k": [0.888, 0.785, 0.712], "by_temperature_w_per_m_k": {"100 K": 0.386, "150 K": 0.543, "200 K": 0.654, "250 K": 0.734, "300 K": 0.795, "400 K": 0.878, "500 K": 0.929, "600 K": 0.963}}, "dielectric_response": {"method": "Perturbation theory in r²SCAN+rVV10 by our DFT code, on a shifted 2×2×2 mesh, with the ions' part from the harmonic modes at Γ. One soft mode can dominate that part in a cell.", "known_error": "These weren't themselves checked against measurements. In 356 oxide cells both constants were a median 2% above those of a method in VASP, whose static constant erred by about 25% against measured oxides. That one was 1.6 to 1.8 times too high for five of nine films with much La or Zr, and only 0.4 to 0.6 of the four highest measured constants, those of Nb₂O₅, SrTa₂O₆, LaLuO₃ and a bismuth borate.", "electronic_dielectric_constant": 2.58, "static_dielectric_constant": 5.57, "mean_born_charges_e": {"Al": 2.66, "B": 2.1, "N": -2.05, "O": -1.74, "Si": 3.2, "Zr": 4.19}}, "notes_on_the_results": {"caution": ["In this cell, as last relaxed in r²SCAN+rVV10 by our DFT code, boron has only two neighbours within 2 Å at 1 of 4 sites. The learned potential's fast quench often leaves such atoms, which a real glass needn't have. In r²SCAN+rVV10, cells with them typically have a harmonic mode at 1,800 to 2,100 cm⁻¹, which cells without them lack."]}, "run_times": ["r²SCAN+rVV10 relaxation, perturbation theory with a field and Allen–Feldman sums in our DFT code (97 atoms): 390 s on 16 vCPUs (AMD EPYC)."]}